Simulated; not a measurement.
{"formula": "La3Sb2Se", "space_group": "P-3m1", "property": "optical response and colour of a metal", "method": {"name": "r²SCAN+rVV10", "program": "dft", "known_error": "In our tests on 21 metals, its reflectance near 633 nm missed the measured one by 4 percentage points in the median, but by 19 to 28 in copper, TiN and AuAl₂, and in an earlier test by 38 in VN."}, "notes": ["The spectrum is that of independent particles, without local fields or spin–orbit coupling. The free electrons' damping isn't calculated, but taken as 0.1 eV. The transitions between bands are smeared by 0.1 eV, and their lifetimes, which would smooth peaks and dips, are left out.", "A reflectance is a flat surface's at normal incidence, and the colour is that of its mirror reflection in daylight. They and ε are means over polarisations. The film is free-standing and has that mean ε, and the sunlight is AM1.5G. The sphere is far smaller than the wavelength, and a value for a range is a mean over photon energy.", "r²SCAN+rVV10 misplaces the f levels of La, so the transitions from or to them are unreliable.", "The lowest plasmon is taken as the first energy at which ε₁ rises through zero with an ε₂ under 2, or under 5 if that zero is sharp. The strongest peak of energy loss can lie far higher."], "caution": "The crystal's structure or ground state is in some doubt; see the notes after the results.", "structure": {"cell": {"a": 4.522, "c": 11.019}, "sites": [["La", "1a", 0, 0, 0], ["La", "2d", "1/3", "2/3", 0.3424], ["Sb", "2d", "1/3", "2/3", 0.8258], ["Se", "1b", 0, 0, 0.5]], "relaxed_in": "r²SCAN+rVV10", "starting_structure": "a calculated one from the Open Quantum Materials Database"}, "values": {"unscreened_plasma_energy_of_free_electrons_eV": 3.14, "least_unscreened_plasma_energy_over_polarisations_eV": 2.73, "polarisation_of_plasmon_and_onset": "across c", "lowest_plasmon_eV": 1.0, "interband_onset_eV": null, "width_of_clear_window_above_plasmon_eV": 0.19, "reflectance_percent": {"450 nm": 34, "550 nm": 34, "633 nm": 34, "650 nm": 33}, "permittivity_at_633_nm": {"ε1": 9.8, "ε2": 7.5}, "interband_ε2": {"0.5 eV": 6.6, "0.75 eV": 2.0, "1 eV": 0.96, "1.25 eV": 1.1, "1.5 eV": 4.2, "2 eV": 7.8, "3 eV": 9.3, "5 eV": 8.2}, "colour_CIELAB": {"L*": 65, "a*": 0, "b*": 0, "C*": 0}, "sunlight_absorbed_by_an_opaque_piece_percent": 64, "daylight_through_a_10_nm_film_percent": 43, "width_of_hyperbolic_range_eV": 0.0, "absorption_of_a_small_sphere_in_water_um2_per_um3": {"400 to 700 nm": 11, "700 to 1350 nm": 7.3}, "mean_interband_ε2_from_800_to_2500_nm": 2.2}, "ground_state": {"method": "r²SCAN+rVV10", "program": "dft", "energy_above_hull_meV_per_atom": 6, "magnetic_order": "none"}, "notes_on_the_results": {"notes": ["The free electrons' plasma energy is 3.14 eV (3.3 across c and 2.7 along c). The plasmon is given for light polarised across c, where the crystal conducts best. With the transitions between bands, the lowest plasmon lies at 1.00 eV, where that polarisation's ε₁ rises through zero and ε₂, with the free electrons' part, is 1.9. By axis, the lowest plasmons are: 1.00 eV across c and 1.08 eV along c.", "Up to 8 eV, the mean ε₂ of the transitions between bands has local peaks of 10 at 3.5 eV and 9.0 at 5.7 eV. For light polarised across c, the ε₂ of the transitions between bands is already over 1 at 0.3 eV, the lowest energy that is looked at, so no onset is given. But it falls under 1 higher up. Counting only energies below 5 eV, it stays there longest from 0.93 eV, and that stretch ends at 1.19 eV. It stays under 1 from the plasmon up to 1.19 eV, which is a clear window of 0.19 eV.", "Between 0.5 and 5 eV, a small sphere of it in water absorbs with its most prominent peak at 0.92 eV, where its cross-section for each volume is 33 μm² per μm³ and ε is −2.5 + 2.4i for the polarisation that absorbs most. By 5 eV that cross-section has risen further, to 44. The sphere's plasmon needs ε₁ near −3.5 and a small ε₂.", "From 1.01 eV to 1.07 eV, ε₁ is negative for one polarisation and positive for another, and that is the widest of several such stretches. But to count as hyperbolic it has to be larger in size than ε₂ in both, and no such range is 0.05 eV wide. Within that stretch it comes nearest at 1.04 eV, where ε is 1.0 + 1.8i across c and −0.98 + 1.7i along c.", "The remaining notes are on the crystal's structure and ground state.", "Another structure of this formula, one from Alexandria in space group Fddd, lies 6 meV per atom below the crystal."]}, "run_times": {"this_property": ["r²SCAN+rVV10 single point with independent-particle optics (6 atoms, 400 k-points, 130 bands, k·p interpolation between the k-points): 76 s on 4 vCPUs (AMD EPYC)."]}}